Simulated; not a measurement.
{"material": "amorphous AlPO₄ on 4H-SiC", "family": "amorphous insulators on GaN and silicon carbide", "design": {"channel": "4H-SiC", "host": "P", "guest": "Al", "share": 0.5, "nitrogen": 0}, "what": "one periodic stack of amorphous AlPO₄ and 4H-SiC(0001), with two interfaces", "formula": "Al18C120H24O84P18Si120", "method": "Quenched from the melt with the learned potential PET-MAD, and partly relaxed in r²SCAN with the channel's inner planes held. The barriers use this stack's line-up, HSE06 edges for the channel, and dielectric-dependent PBE0 edges for the vibrating glass. The channel is two mirrored halves, whose backs are capped with hydrogen and face each other across a gap.", "check_against_measurements": {"summary": "Barriers for holes were compared with 18 photoemission values from three groups, mostly of simple oxides on GaN. A change of insulator within one group's values was 0.63 eV off, against 1.03 eV for predicting no change, but among the metal oxides alone it was hardly better than predicting no change. Barriers for electrons failed the same check (1.6 eV off, no better than no change), and oxynitrides, the interface's own dipole and the other properties are unchecked.", "properties": {"barrier for holes": {"bar": "missed, with an error in a change of 0.63 eV, where 0.5 was allowed and predicting no change gives 1.03", "least_change_taken_as_resolved": "0.65 eV"}}, "failed": {"barrier for electrons": "an error in a change of 1.63 eV, against a bar of 0.50 and 1.60 for predicting no change"}}, "known_limit": "Against 12 measured cases on GaN and SiC, ten of this method's conduction edges were within about 0.8 eV, as often high as low. MgO's was about 3 eV too low, and that of an oxide of Al and Ti 1.5 eV too high. So a change in the barrier for electrons between insulators was no better than predicting none.", "caveats": ["By our own rule, a cell is partly crystallised if its cations' strongest Bragg peak is over half a perfect crystal's. Glassy ones have 0.15 to 0.4 of it, and some lie between.", "The hybrid's gaps of these glasses can miss those of real films by about 2 eV either way. Silica's is 9.9 eV against a measured 8.9 (Afanas'ev and Stesmans, 2000), and MgO's barriers on GaN are 2.3 eV for holes and 0.1 for electrons, against a measured 1.2 and 2.8 (Supardan and colleagues, 2019)."], "against_photoemission": "This very pair wasn't compared. In the check's Al₂O₃ on 4H-SiC, the insulator's conduction edge over the channel's valence edge is 0.82 eV below one group's measured value, and the barrier for holes is 0.71 eV above one group's measured value. In the check's Al₂Hf₂O₇ on 4H-SiC, the insulator's conduction edge over the channel's valence edge is 0.24 eV below one group's measured value, and the barrier for holes is 1.01 eV above one group's measured value. This design may miss by another amount.", "quench_ps": 13.8, "partly_crystallised": false, "strongest_bragg_peak_of_the_cations": 0.213, "barriers_ev": {"electrons": 3.177, "holes": 2.755}, "r2scan_gap_at_one_k_point_ev": 0.004, "largest_force_left_ev_angstrom": 0.067, "structure_from_learned_potential": {"lattice_angstrom": [[9.228, 5.328, 0.0], [-9.228, 5.328, 0.0], [0.0, 0.0, 48.171]], "sites_fractional": [["Si", 0.0009, 0.5087, 0.568], ["Si", 0.169, 0.8359, 0.5688], ["Si", 0.0017, 0.0034, 0.5695], ["Si", 0.1719, 0.3435, 0.5713], ["Si", 0.3358, 0.6728, 0.5675], ["Si", 0.337, 0.164, 0.5709], ["Si", 0.4997, 0.5039, 0.5698], ["Si", 0.6609, 0.8301, 0.5695], ["Si", 0.5003, 0.9961, 0.5683], ["Si", 0.6691, 0.334, 0.5684], ["Si", 0.8263, 0.6648, 0.5688], ["Si", 0.8322, 0.1712, 0.5687], ["C", 0.1671, 0.6691, 0.555], ["C", 0.3354, 0.0005, 0.5552], ["C", 0.1697, 0.1717, 0.5578], ["C", 0.3341, 0.5033, 0.5556], ["C", 0.5015, 0.8339, 0.5542], ["C", 0.5015, 0.335, 0.5574], ["C", 0.6644, 0.6686, 0.5548], ["C", 0.832, 0.0019, 0.5576], ["C", 0.6663, 0.1673, 0.5554], ["C", 0.8326, 0.5011, 0.5552], ["C", 0.9985, 0.8344, 0.5567], ["C", 0.0012, 0.3377, 0.5571], ["Si", 0.1667, 0.6671, 0.5163], ["Si", 0.3337, 0.0002, 0.5167], ["Si", 0.1677, 0.1679, 0.5177], ["Si", 0.3336, 0.5004, 0.5168], ["Si", 0.5003, 0.833, 0.516], ["Si", 0.5001, 0.3335, 0.5174], ["Si", 0.6658, 0.667, 0.5165], ["Si", 0.8328, 0.0, 0.5172], ["Si", 0.6663, 0.1666, 0.5165], ["Si", 0.8329, 0.5001, 0.5164], ["Si", 0.9997, 0.8339, 0.5171], ["Si", 0.0006, 0.3343, 0.5171], ["C", 0.1667, 0.5, 0.5037], ["C", 0.3333, 0.8333, 0.5037], ["C", 0.1667, 1.0, 0.5037], ["C", 0.3333, 0.3333, 0.5037], ["C", 0.5, 0.6667, 0.5037], ["C", 0.5, 0.1667, 0.5037], ["C", 0.6667, 0.5, 0.5037], ["C", 0.8333, 0.8333, 0.5037], ["C", 0.6667, 1.0, 0.5037], ["C", 0.8333, 0.3333, 0.5037], ["C", 0.0, 0.6667, 0.5037], ["C", 0.0, 0.1667, 0.5037], ["Si", 0.1667, 0.5, 0.4644], ["Si", 0.3333, 0.8333, 0.4644], ["Si", 0.1667, 1.0, 0.4644], ["Si", 0.3333, 0.3333, 0.4644], ["Si", 0.5, 0.6667, 0.4644], ["Si", 0.5, 0.1667, 0.4644], ["Si", 0.6667, 0.5, 0.4644], ["Si", 0.8333, 0.8333, 0.4644], ["Si", 0.6667, 1.0, 0.4644], ["Si", 0.8333, 0.3333, 0.4644], ["Si", 0.0, 0.6667, 0.4644], ["Si", 0.0, 0.1667, 0.4644], ["C", 0.1667, 0.6667, 0.4513], ["C", 0.3333, 0.0, 0.4513], ["C", 0.1667, 0.1667, 0.4513], ["C", 0.3333, 0.5, 0.4513], ["C", 0.5, 0.8333, 0.4513], ["C", 0.5, 0.3333, 0.4513], ["C", 0.6667, 0.6667, 0.4513], ["C", 0.8333, 0.0, 0.4513], ["C", 0.6667, 0.1667, 0.4513], ["C", 0.8333, 0.5, 0.4513], ["C", 0.0, 0.8333, 0.4513], ["C", 0.0, 0.3333, 0.4513], ["Si", 0.1667, 0.6667, 0.4121], ["Si", 0.3333, 0.0, 0.4121], ["Si", 0.1667, 0.1667, 0.4121], ["Si", 0.3333, 0.5, 0.4121], ["Si", 0.5, 0.8333, 0.4121], ["Si", 0.5, 0.3333, 0.4121], ["Si", 0.6667, 0.6667, 0.4121], ["Si", 0.8333, 0.0, 0.4121], ["Si", 0.6667, 0.1667, 0.4121], ["Si", 0.8333, 0.5, 0.4121], ["Si", 0.0, 0.8333, 0.4121], ["Si", 0.0, 0.3333, 0.4121], ["C", 1.0, 0.5, 0.3991], ["C", 0.1667, 0.8333, 0.3991], ["C", 0.0, 0.0, 0.3991], ["C", 0.1667, 0.3333, 0.3991], ["C", 0.3333, 0.6667, 0.3991], ["C", 0.3333, 0.1667, 0.3991], ["C", 0.5, 0.5, 0.3991], ["C", 0.6667, 0.8333, 0.3991], ["C", 0.5, 1.0, 0.3991], ["C", 0.6667, 0.3333, 0.3991], ["C", 0.8333, 0.6667, 0.3991], ["C", 0.8333, 0.1667, 0.3991], ["Si", 1.0, 0.5, 0.3598], ["Si", 0.1667, 0.8333, 0.3598], ["Si", 0.0, 0.0, 0.3598], ["Si", 0.1667, 0.3333, 0.3598], ["Si", 0.3333, 0.6667, 0.3598], ["Si", 0.3333, 0.1667, 0.3598], ["Si", 0.5, 0.5, 0.3598], ["Si", 0.6667, 0.8333, 0.3598], ["Si", 0.5, 1.0, 0.3598], ["Si", 0.6667, 0.3333, 0.3598], ["Si", 0.8333, 0.6667, 0.3598], ["Si", 0.8333, 0.1667, 0.3598], ["C", 0.1667, 0.6667, 0.3467], ["C", 0.3333, 0.0, 0.3467], ["C", 0.1667, 0.1667, 0.3467], ["C", 0.3333, 0.5, 0.3467], ["C", 0.5, 0.8333, 0.3467], ["C", 0.5, 0.3333, 0.3467], ["C", 0.6667, 0.6667, 0.3467], ["C", 0.8333, 0.0, 0.3467], ["C", 0.6667, 0.1667, 0.3467], ["C", 0.8333, 0.5, 0.3467], ["C", 0.0, 0.8333, 0.3467], ["C", 0.0, 0.3333, 0.3467], ["H", 0.1667, 0.6667, 0.3245], ["H", 0.3333, 0.0, 0.3245], ["H", 0.1667, 0.1667, 0.3245], ["H", 0.3333, 0.5, 0.3245], ["H", 0.5, 0.8333, 0.3245], ["H", 0.5, 0.3333, 0.3245], ["H", 0.6667, 0.6667, 0.3245], ["H", 0.8333, 0.0, 0.3245], ["H", 0.6667, 0.1667, 0.3245], ["H", 0.8333, 0.5, 0.3245], ["H", 0.0, 0.8333, 0.3245], ["H", 0.0, 0.3333, 0.3245], ["Si", 0.9981, 0.5024, 0.0006], ["Si", 0.1689, 0.8327, 0.999], ["Si", 0.0008, 0.0039, 0.9986], ["Si", 0.1663, 0.3299, 0.9984], ["Si", 0.3355, 0.6681, 0.0011], ["Si", 0.3326, 0.1707, 0.9994], ["Si", 0.4982, 0.4982, 0.0002], ["Si", 0.6622, 0.8301, 0.0001], ["Si", 0.4977, 0.9997, 0.9988], ["Si", 0.6711, 0.3381, 0.001], ["Si", 0.8322, 0.6647, 0.0013], ["Si", 0.8293, 0.163, 0.9972], ["C", 0.1659, 0.6652, 0.0134], ["C", 0.3334, 0.0023, 0.0126], ["C", 0.1653, 0.1664, 0.0137], ["C", 0.3314, 0.4974, 0.0133], ["C", 0.5, 0.8368, 0.0142], ["C", 0.5031, 0.3351, 0.0133], ["C", 0.6654, 0.6645, 0.0135], ["C", 0.8312, 0.9999, 0.0122], ["C", 0.6666, 0.167, 0.0117], ["C", 0.8343, 0.5011, 0.0152], ["C", 0.0003, 0.8345, 0.0118], ["C", 0.9974, 0.3314, 0.0109], ["Si", 0.1665, 0.6664, 0.0522], ["Si", 0.3333, 0.0003, 0.0516], ["Si", 0.1664, 0.1666, 0.052], ["Si", 0.3327, 0.499, 0.0521], ["Si", 0.5001, 0.8344, 0.0524], ["Si", 0.5005, 0.3338, 0.0522], ["Si", 0.6661, 0.6661, 0.0523], ["Si", 0.8331, 0.0005, 0.0515], ["Si", 0.6667, 0.1662, 0.0516], ["Si", 0.8334, 0.5002, 0.0532], ["Si", 0.0005, 0.8342, 0.0515], ["Si", 0.9995, 0.3324, 0.0512], ["C", 0.1667, 0.5, 0.0652], ["C", 0.3333, 0.8333, 0.0652], ["C", 0.1667, 1.0, 0.0652], ["C", 0.3333, 0.3333, 0.0652], ["C", 0.5, 0.6667, 0.0652], ["C", 0.5, 0.1667, 0.0652], ["C", 0.6667, 0.5, 0.0652], ["C", 0.8333, 0.8333, 0.0652], ["C", 0.6667, 1.0, 0.0652], ["C", 0.8333, 0.3333, 0.0652], ["C", 0.0, 0.6667, 0.0652], ["C", 0.0, 0.1667, 0.0652], ["Si", 0.1667, 0.5, 0.1045], ["Si", 0.3333, 0.8333, 0.1045], ["Si", 0.1667, 1.0, 0.1045], ["Si", 0.3333, 0.3333, 0.1045], ["Si", 0.5, 0.6667, 0.1045], ["Si", 0.5, 0.1667, 0.1045], ["Si", 0.6667, 0.5, 0.1045], ["Si", 0.8333, 0.8333, 0.1045], ["Si", 0.6667, 1.0, 0.1045], ["Si", 0.8333, 0.3333, 0.1045], ["Si", 0.0, 0.6667, 0.1045], ["Si", 0.0, 0.1667, 0.1045], ["C", 0.1667, 0.6667, 0.1176], ["C", 0.3333, 0.0, 0.1176], ["C", 0.1667, 0.1667, 0.1176], ["C", 0.3333, 0.5, 0.1176], ["C", 0.5, 0.8333, 0.1176], ["C", 0.5, 0.3333, 0.1176], ["C", 0.6667, 0.6667, 0.1176], ["C", 0.8333, 0.0, 0.1176], ["C", 0.6667, 0.1667, 0.1176], ["C", 0.8333, 0.5, 0.1176], ["C", 0.0, 0.8333, 0.1176], ["C", 0.0, 0.3333, 0.1176], ["Si", 0.1667, 0.6667, 0.1568], ["Si", 0.3333, 0.0, 0.1568], ["Si", 0.1667, 0.1667, 0.1568], ["Si", 0.3333, 0.5, 0.1568], ["Si", 0.5, 0.8333, 0.1568], ["Si", 0.5, 0.3333, 0.1568], ["Si", 0.6667, 0.6667, 0.1568], ["Si", 0.8333, 0.0, 0.1568], ["Si", 0.6667, 0.1667, 0.1568], ["Si", 0.8333, 0.5, 0.1568], ["Si", 0.0, 0.8333, 0.1568], ["Si", 0.0, 0.3333, 0.1568], ["C", 1.0, 0.5, 0.1698], ["C", 0.1667, 0.8333, 0.1698], ["C", 0.0, 0.0, 0.1698], ["C", 0.1667, 0.3333, 0.1698], ["C", 0.3333, 0.6667, 0.1698], ["C", 0.3333, 0.1667, 0.1698], ["C", 0.5, 0.5, 0.1698], ["C", 0.6667, 0.8333, 0.1698], ["C", 0.5, 1.0, 0.1698], ["C", 0.6667, 0.3333, 0.1698], ["C", 0.8333, 0.6667, 0.1698], ["C", 0.8333, 0.1667, 0.1698], ["Si", 1.0, 0.5, 0.2091], ["Si", 0.1667, 0.8333, 0.2091], ["Si", 0.0, 0.0, 0.2091], ["Si", 0.1667, 0.3333, 0.2091], ["Si", 0.3333, 0.6667, 0.2091], ["Si", 0.3333, 0.1667, 0.2091], ["Si", 0.5, 0.5, 0.2091], ["Si", 0.6667, 0.8333, 0.2091], ["Si", 0.5, 1.0, 0.2091], ["Si", 0.6667, 0.3333, 0.2091], ["Si", 0.8333, 0.6667, 0.2091], ["Si", 0.8333, 0.1667, 0.2091], ["C", 0.1667, 0.6667, 0.2222], ["C", 0.3333, 0.0, 0.2222], ["C", 0.1667, 0.1667, 0.2222], ["C", 0.3333, 0.5, 0.2222], ["C", 0.5, 0.8333, 0.2222], ["C", 0.5, 0.3333, 0.2222], ["C", 0.6667, 0.6667, 0.2222], ["C", 0.8333, 0.0, 0.2222], ["C", 0.6667, 0.1667, 0.2222], ["C", 0.8333, 0.5, 0.2222], ["C", 0.0, 0.8333, 0.2222], ["C", 0.0, 0.3333, 0.2222], ["H", 0.1667, 0.6667, 0.2444], ["H", 0.3333, 0.0, 0.2444], ["H", 0.1667, 0.1667, 0.2444], ["H", 0.3333, 0.5, 0.2444], ["H", 0.5, 0.8333, 0.2444], ["H", 0.5, 0.3333, 0.2444], ["H", 0.6667, 0.6667, 0.2444], ["H", 0.8333, 0.0, 0.2444], ["H", 0.6667, 0.1667, 0.2444], ["H", 0.8333, 0.5, 0.2444], ["H", 0.0, 0.8333, 0.2444], ["H", 0.0, 0.3333, 0.2444], ["O", 0.8269, 0.1893, 0.6035], ["O", 0.1536, 0.5799, 0.8412], ["O", 0.0362, 0.8416, 0.7419], ["Al", 0.4942, 0.8426, 0.6261], ["O", 0.8285, 0.5089, 0.9229], ["O", 0.6629, 0.8695, 0.8784], ["O", 0.5512, 0.2657, 0.6795], ["Al", 0.4241, 0.0103, 0.8567], ["O", 0.1416, 0.9863, 0.6437], ["P", 0.7551, 0.2549, 0.6222], ["O", 0.7184, 0.9279, 0.8302], ["O", 0.825, 0.6352, 0.9675], ["Al", 0.9468, 0.1068, 0.9415], ["Al", 0.8392, 0.6912, 0.6673], ["O", 0.3551, 0.6801, 0.9683], ["O", 0.8641, 0.113, 0.8682], ["O", 0.2986, 0.3294, 0.7341], ["Al", 0.4905, 0.6578, 0.9495], ["O", 0.8773, 0.3757, 0.6405], ["P", 0.2548, 0.5834, 0.9131], ["O", 0.3442, 0.1443, 0.6038], ["O", 0.7296, 0.715, 0.7449], ["O", 0.1798, 0.3542, 0.8391], ["Al", 0.6656, 0.1363, 0.9357], ["O", 0.3308, 0.7458, 0.9206], ["P", 0.1226, 0.2223, 0.736], ["O", 0.1841, 0.8249, 0.9664], ["O", 0.6429, 0.804, 0.9676], ["O", 0.6415, 0.8103, 0.6037], ["O", 0.3058, 0.9953, 0.9225], ["O", 0.3269, 0.5248, 0.6983], ["P", 0.5962, 0.4674, 0.8456], ["O", 0.1391, 0.5512, 0.6438], ["Al", 0.5022, 0.6156, 0.6753], ["O", 0.4243, 0.6454, 0.6453], ["O", 0.8729, 0.8258, 0.6391], ["O", 0.5562, 0.2033, 0.923], ["O", 0.6285, 0.9126, 0.6533], ["O", 0.954, 0.6314, 0.6494], ["O", 0.8043, 0.2304, 0.9086], ["O", 0.522, 0.488, 0.7047], ["O", 0.5115, 0.9791, 0.6011], ["O", 0.651, 0.614, 0.656], ["O", 0.7042, 0.3614, 0.9669], ["O", 0.3396, 0.5135, 0.9272], ["P", 0.9293, 0.2448, 0.8917], ["P", 0.162, 0.9819, 0.7525], ["Al", 0.5158, 0.0982, 0.6684], ["O", 0.9812, 0.0838, 0.6528], ["O", 0.2002, 0.9535, 0.7828], ["O", 0.592, 0.7183, 0.9181], ["P", 0.0677, 0.3958, 0.8387], ["O", 0.6022, 0.9629, 0.9203], ["Al", 0.2748, 0.5368, 0.6242], ["O", 0.3398, 0.2018, 0.9672], ["O", 0.9969, 0.538, 0.6019], ["O", 0.312, 0.5961, 0.8811], ["O", 0.7099, 0.4303, 0.8502], ["O", 0.3645, 0.0363, 0.8243], ["O", 0.342, 0.6893, 0.6013], ["O", 0.4021, 0.2139, 0.7834], ["Al", 0.9418, 0.0254, 0.6876], ["P", 0.4049, 0.1472, 0.9108], ["O", 0.1827, 0.3773, 0.6044], ["O", 0.802, 0.5794, 0.7004], ["P", 0.6741, 0.8765, 0.9115], ["O", 0.6572, 0.6338, 0.8398], ["O", 0.5422, 0.9947, 0.6943], ["O", 0.4836, 0.4965, 0.9658], ["O", 0.7863, 0.0274, 0.6956], ["Al", 0.4781, 0.175, 0.7513], ["O", 0.4684, 0.0359, 0.7757], ["P", 0.3042, 0.6759, 0.8544], ["O", 0.5009, 0.5178, 0.6031], ["P", 0.7132, 0.9981, 0.857], ["O", 0.6121, 0.32, 0.7359], ["O", 0.001, 0.3723, 0.8719], ["O", 0.0479, 0.2946, 0.7463], ["O", 0.9992, 0.0211, 0.9656], ["O", 0.972, 0.5094, 0.9668], ["O", 0.581, 0.7727, 0.6959], ["Al", 0.6337, 0.4002, 0.704], ["O", 0.0868, 0.1452, 0.708], ["O", 0.4984, 0.0035, 0.9645], ["O", 0.7939, 0.6429, 0.6013], ["O", 0.9451, 0.3489, 0.8199], ["O", 0.6891, 0.3245, 0.6032], ["P", 0.0015, 0.978, 0.6347], ["O", 0.3863, 0.954, 0.6474], ["Al", 0.5983, 0.7377, 0.8227], ["P", 0.367, 0.0642, 0.7939], ["O", 0.0278, 0.2173, 0.9108], ["O", 0.8308, 0.9551, 0.9202], ["O", 0.6027, 0.8662, 0.7494], ["O", 0.6575, 0.1557, 0.6432], ["O", 0.3535, 0.257, 0.9157], ["P", 0.6317, 0.9262, 0.6853], ["O", 0.4271, 0.6989, 0.8353], ["O", 0.5991, 0.7014, 0.788], ["O", 0.3194, 0.8216, 0.862], ["O", 0.0986, 0.5039, 0.9171], ["O", 0.4074, 0.1268, 0.8791], ["P", 0.6065, 0.7362, 0.757], ["O", 0.6079, 0.0533, 0.8568], ["O", 0.2994, 0.05, 0.7351], ["O", 0.8192, 0.1526, 0.9619], ["O", 0.0019, 0.0184, 0.6037], ["O", 0.9081, 0.8448, 0.6923], ["O", 0.1136, 0.099, 0.7571], ["Al", 0.3272, 0.3375, 0.9461], ["P", 0.836, 0.508, 0.9527], ["Al", 0.8663, 0.7377, 0.7227], ["O", 0.1674, 0.3179, 0.9647], ["Al", 0.3287, 0.8741, 0.9437], ["O", 0.1762, 0.8383, 0.6019], ["P", 0.999, 0.5377, 0.6341], ["Al", 0.6599, 0.6611, 0.6198], ["O", 0.4549, 0.5848, 0.7468], ["P", 0.3955, 0.4843, 0.7214], ["Al", 0.2809, 0.9838, 0.6239]]}, "structure_after_r2scan": {"lattice_angstrom": [[9.228, 5.328, 0.0], [-9.228, 5.328, 0.0], [0.0, 0.0, 48.171]], "sites_fractional": [["Si", 0.0011, 0.5073, 0.568], ["Si", 0.1697, 0.8361, 0.5694], ["Si", 0.0003, 0.0021, 0.5692], ["Si", 0.1717, 0.3414, 0.5711], ["Si", 0.3356, 0.67, 0.5673], ["Si", 0.3362, 0.1639, 0.5706], ["Si", 0.5011, 0.5021, 0.5696], ["Si", 0.6629, 0.8284, 0.5687], ["Si", 0.4998, 0.9937, 0.5692], ["Si", 0.6689, 0.3325, 0.5685], ["Si", 0.8284, 0.6635, 0.5685], ["Si", 0.832, 0.1701, 0.5687], ["C", 0.1674, 0.6685, 0.5554], ["C", 0.3358, 0.9995, 0.5554], ["C", 0.1684, 0.1698, 0.5576], ["C", 0.3345, 0.5013, 0.5556], ["C", 0.5014, 0.8319, 0.5544], ["C", 0.5014, 0.3333, 0.5572], ["C", 0.6656, 0.6667, 0.5546], ["C", 0.8316, 0.001, 0.5573], ["C", 0.6651, 0.1649, 0.5558], ["C", 0.8329, 0.4992, 0.5552], ["C", 0.999, 0.8337, 0.5568], ["C", 0.0009, 0.3363, 0.5572], ["Si", 0.167, 0.6674, 0.5165], ["Si", 0.3341, 0.0002, 0.5169], ["Si", 0.1676, 0.1678, 0.5177], ["Si", 0.3339, 0.5002, 0.5168], ["Si", 0.5004, 0.8331, 0.5161], ["Si", 0.5004, 0.3334, 0.5174], ["Si", 0.6662, 0.6669, 0.5164], ["Si", 0.8327, 0.0, 0.5171], ["Si", 0.666, 0.1662, 0.5167], ["Si", 0.8331, 0.4999, 0.5164], ["Si", 0.0001, 0.8338, 0.5172], ["Si", 0.0007, 0.3342, 0.5172], ["C", 0.1667, 0.5, 0.5037], ["C", 0.3333, 0.8333, 0.5037], ["C", 0.1667, 1.0, 0.5037], ["C", 0.3333, 0.3333, 0.5037], ["C", 0.5, 0.6667, 0.5037], ["C", 0.5, 0.1667, 0.5037], ["C", 0.6667, 0.5, 0.5037], ["C", 0.8333, 0.8333, 0.5037], ["C", 0.6667, 1.0, 0.5037], ["C", 0.8333, 0.3333, 0.5037], ["C", 0.0, 0.6667, 0.5037], ["C", 0.0, 0.1667, 0.5037], ["Si", 0.1667, 0.5, 0.4644], ["Si", 0.3333, 0.8333, 0.4644], ["Si", 0.1667, 1.0, 0.4644], ["Si", 0.3333, 0.3333, 0.4644], ["Si", 0.5, 0.6667, 0.4644], ["Si", 0.5, 0.1667, 0.4644], ["Si", 0.6667, 0.5, 0.4644], ["Si", 0.8333, 0.8333, 0.4644], ["Si", 0.6667, 1.0, 0.4644], ["Si", 0.8333, 0.3333, 0.4644], ["Si", 0.0, 0.6667, 0.4644], ["Si", 0.0, 0.1667, 0.4644], ["C", 0.1667, 0.6667, 0.4513], ["C", 0.3333, 0.0, 0.4513], ["C", 0.1667, 0.1667, 0.4513], ["C", 0.3333, 0.5, 0.4513], ["C", 0.5, 0.8333, 0.4513], ["C", 0.5, 0.3333, 0.4513], ["C", 0.6667, 0.6667, 0.4513], ["C", 0.8333, 0.0, 0.4513], ["C", 0.6667, 0.1667, 0.4513], ["C", 0.8333, 0.5, 0.4513], ["C", 0.0, 0.8333, 0.4513], ["C", 0.0, 0.3333, 0.4513], ["Si", 0.1667, 0.6667, 0.4121], ["Si", 0.3333, 0.0, 0.4121], ["Si", 0.1667, 0.1667, 0.4121], ["Si", 0.3333, 0.5, 0.4121], ["Si", 0.5, 0.8333, 0.4121], ["Si", 0.5, 0.3333, 0.4121], ["Si", 0.6667, 0.6667, 0.4121], ["Si", 0.8333, 0.0, 0.4121], ["Si", 0.6667, 0.1667, 0.4121], ["Si", 0.8333, 0.5, 0.4121], ["Si", 0.0, 0.8333, 0.4121], ["Si", 0.0, 0.3333, 0.4121], ["C", 1.0, 0.5, 0.3991], ["C", 0.1667, 0.8333, 0.3991], ["C", 0.0, 0.0, 0.3991], ["C", 0.1667, 0.3333, 0.3991], ["C", 0.3333, 0.6667, 0.3991], ["C", 0.3333, 0.1667, 0.3991], ["C", 0.5, 0.5, 0.3991], ["C", 0.6667, 0.8333, 0.3991], ["C", 0.5, 1.0, 0.3991], ["C", 0.6667, 0.3333, 0.3991], ["C", 0.8333, 0.6667, 0.3991], ["C", 0.8333, 0.1667, 0.3991], ["Si", 1.0, 0.5, 0.3598], ["Si", 0.1667, 0.8333, 0.3598], ["Si", 0.0, 0.0, 0.3598], ["Si", 0.1667, 0.3333, 0.3598], ["Si", 0.3333, 0.6667, 0.3598], ["Si", 0.3333, 0.1667, 0.3598], ["Si", 0.5, 0.5, 0.3598], ["Si", 0.6667, 0.8333, 0.3598], ["Si", 0.5, 1.0, 0.3598], ["Si", 0.6667, 0.3333, 0.3598], ["Si", 0.8333, 0.6667, 0.3598], ["Si", 0.8333, 0.1667, 0.3598], ["C", 0.1667, 0.6667, 0.3467], ["C", 0.3333, 0.0, 0.3467], ["C", 0.1667, 0.1667, 0.3467], ["C", 0.3333, 0.5, 0.3467], ["C", 0.5, 0.8333, 0.3467], ["C", 0.5, 0.3333, 0.3467], ["C", 0.6667, 0.6667, 0.3467], ["C", 0.8333, 0.0, 0.3467], ["C", 0.6667, 0.1667, 0.3467], ["C", 0.8333, 0.5, 0.3467], ["C", 0.0, 0.8333, 0.3467], ["C", 0.0, 0.3333, 0.3467], ["H", 0.1667, 0.6667, 0.3245], ["H", 0.3333, 0.0, 0.3245], ["H", 0.1667, 0.1667, 0.3245], ["H", 0.3333, 0.5, 0.3245], ["H", 0.5, 0.8333, 0.3245], ["H", 0.5, 0.3333, 0.3245], ["H", 0.6667, 0.6667, 0.3245], ["H", 0.8333, 0.0, 0.3245], ["H", 0.6667, 0.1667, 0.3245], ["H", 0.8333, 0.5, 0.3245], ["H", 0.0, 0.8333, 0.3245], ["H", 0.0, 0.3333, 0.3245], ["Si", 0.998, 0.5016, 0.0004], ["Si", 0.1694, 0.8324, 0.999], ["Si", 0.0006, 0.0021, 0.9986], ["Si", 0.1661, 0.329, 0.9981], ["Si", 0.3352, 0.6676, 0.0009], ["Si", 0.3334, 0.17, 0.9994], ["Si", 0.4983, 0.4973, 0.0004], ["Si", 0.6627, 0.8293, 0.0001], ["Si", 0.4984, 0.9996, 0.9989], ["Si", 0.6708, 0.3368, 0.001], ["Si", 0.8319, 0.6635, 0.0011], ["Si", 0.8297, 0.1622, 0.9975], ["C", 0.1656, 0.6641, 0.0133], ["C", 0.333, 0.0011, 0.0125], ["C", 0.1647, 0.1648, 0.0136], ["C", 0.3307, 0.4963, 0.0131], ["C", 0.4993, 0.8356, 0.014], ["C", 0.5026, 0.3337, 0.0132], ["C", 0.6653, 0.6634, 0.0134], ["C", 0.8307, 0.9984, 0.0122], ["C", 0.6665, 0.1659, 0.0117], ["C", 0.8338, 0.4999, 0.015], ["C", 0.9999, 0.8328, 0.0116], ["C", 0.9974, 0.3306, 0.0107], ["Si", 0.1667, 0.6664, 0.0521], ["Si", 0.3336, 0.0006, 0.0517], ["Si", 0.1667, 0.1667, 0.052], ["Si", 0.3326, 0.4991, 0.052], ["Si", 0.5004, 0.8346, 0.0523], ["Si", 0.5009, 0.3339, 0.0522], ["Si", 0.6665, 0.6661, 0.0523], ["Si", 0.8332, 0.0004, 0.0515], ["Si", 0.6669, 0.1662, 0.0516], ["Si", 0.8336, 0.5003, 0.053], ["Si", 0.0006, 0.834, 0.0515], ["Si", 0.9999, 0.3326, 0.0512], ["C", 0.1667, 0.5, 0.0652], ["C", 0.3333, 0.8333, 0.0652], ["C", 0.1667, 1.0, 0.0652], ["C", 0.3333, 0.3333, 0.0652], ["C", 0.5, 0.6667, 0.0652], ["C", 0.5, 0.1667, 0.0652], ["C", 0.6667, 0.5, 0.0652], ["C", 0.8333, 0.8333, 0.0652], ["C", 0.6667, 1.0, 0.0652], ["C", 0.8333, 0.3333, 0.0652], ["C", 0.0, 0.6667, 0.0652], ["C", 0.0, 0.1667, 0.0652], ["Si", 0.1667, 0.5, 0.1045], ["Si", 0.3333, 0.8333, 0.1045], ["Si", 0.1667, 1.0, 0.1045], ["Si", 0.3333, 0.3333, 0.1045], ["Si", 0.5, 0.6667, 0.1045], ["Si", 0.5, 0.1667, 0.1045], ["Si", 0.6667, 0.5, 0.1045], ["Si", 0.8333, 0.8333, 0.1045], ["Si", 0.6667, 1.0, 0.1045], ["Si", 0.8333, 0.3333, 0.1045], ["Si", 0.0, 0.6667, 0.1045], ["Si", 0.0, 0.1667, 0.1045], ["C", 0.1667, 0.6667, 0.1176], ["C", 0.3333, 0.0, 0.1176], ["C", 0.1667, 0.1667, 0.1176], ["C", 0.3333, 0.5, 0.1176], ["C", 0.5, 0.8333, 0.1176], ["C", 0.5, 0.3333, 0.1176], ["C", 0.6667, 0.6667, 0.1176], ["C", 0.8333, 0.0, 0.1176], ["C", 0.6667, 0.1667, 0.1176], ["C", 0.8333, 0.5, 0.1176], ["C", 0.0, 0.8333, 0.1176], ["C", 0.0, 0.3333, 0.1176], ["Si", 0.1667, 0.6667, 0.1568], ["Si", 0.3333, 0.0, 0.1568], ["Si", 0.1667, 0.1667, 0.1568], ["Si", 0.3333, 0.5, 0.1568], ["Si", 0.5, 0.8333, 0.1568], ["Si", 0.5, 0.3333, 0.1568], ["Si", 0.6667, 0.6667, 0.1568], ["Si", 0.8333, 0.0, 0.1568], ["Si", 0.6667, 0.1667, 0.1568], ["Si", 0.8333, 0.5, 0.1568], ["Si", 0.0, 0.8333, 0.1568], ["Si", 0.0, 0.3333, 0.1568], ["C", 1.0, 0.5, 0.1698], ["C", 0.1667, 0.8333, 0.1698], ["C", 0.0, 0.0, 0.1698], ["C", 0.1667, 0.3333, 0.1698], ["C", 0.3333, 0.6667, 0.1698], ["C", 0.3333, 0.1667, 0.1698], ["C", 0.5, 0.5, 0.1698], ["C", 0.6667, 0.8333, 0.1698], ["C", 0.5, 1.0, 0.1698], ["C", 0.6667, 0.3333, 0.1698], ["C", 0.8333, 0.6667, 0.1698], ["C", 0.8333, 0.1667, 0.1698], ["Si", 1.0, 0.5, 0.2091], ["Si", 0.1667, 0.8333, 0.2091], ["Si", 0.0, 0.0, 0.2091], ["Si", 0.1667, 0.3333, 0.2091], ["Si", 0.3333, 0.6667, 0.2091], ["Si", 0.3333, 0.1667, 0.2091], ["Si", 0.5, 0.5, 0.2091], ["Si", 0.6667, 0.8333, 0.2091], ["Si", 0.5, 1.0, 0.2091], ["Si", 0.6667, 0.3333, 0.2091], ["Si", 0.8333, 0.6667, 0.2091], ["Si", 0.8333, 0.1667, 0.2091], ["C", 0.1667, 0.6667, 0.2222], ["C", 0.3333, 0.0, 0.2222], ["C", 0.1667, 0.1667, 0.2222], ["C", 0.3333, 0.5, 0.2222], ["C", 0.5, 0.8333, 0.2222], ["C", 0.5, 0.3333, 0.2222], ["C", 0.6667, 0.6667, 0.2222], ["C", 0.8333, 0.0, 0.2222], ["C", 0.6667, 0.1667, 0.2222], ["C", 0.8333, 0.5, 0.2222], ["C", 0.0, 0.8333, 0.2222], ["C", 0.0, 0.3333, 0.2222], ["H", 0.1667, 0.6667, 0.2444], ["H", 0.3333, 0.0, 0.2444], ["H", 0.1667, 0.1667, 0.2444], ["H", 0.3333, 0.5, 0.2444], ["H", 0.5, 0.8333, 0.2444], ["H", 0.5, 0.3333, 0.2444], ["H", 0.6667, 0.6667, 0.2444], ["H", 0.8333, 0.0, 0.2444], ["H", 0.6667, 0.1667, 0.2444], ["H", 0.8333, 0.5, 0.2444], ["H", 0.0, 0.8333, 0.2444], ["H", 0.0, 0.3333, 0.2444], ["O", 0.8252, 0.1872, 0.6036], ["O", 0.1551, 0.5769, 0.8416], ["O", 0.0472, 0.8403, 0.7404], ["Al", 0.5051, 0.8268, 0.6234], ["O", 0.827, 0.5054, 0.9228], ["O", 0.6622, 0.8659, 0.8789], ["O", 0.5693, 0.2774, 0.6805], ["Al", 0.4276, 0.0081, 0.8563], ["O", 0.1298, 0.9871, 0.6432], ["P", 0.7533, 0.2523, 0.6224], ["O", 0.7209, 0.9151, 0.8307], ["O", 0.8224, 0.6318, 0.9671], ["Al", 0.9493, 0.1069, 0.942], ["Al", 0.8412, 0.6904, 0.6675], ["O", 0.3549, 0.6798, 0.9679], ["O", 0.8653, 0.1088, 0.8674], ["O", 0.3047, 0.323, 0.7334], ["Al", 0.4908, 0.6549, 0.9499], ["O", 0.8765, 0.3743, 0.6405], ["P", 0.2548, 0.579, 0.9133], ["O", 0.3395, 0.1468, 0.6035], ["O", 0.7374, 0.7075, 0.7455], ["O", 0.1637, 0.3429, 0.8367], ["Al", 0.6637, 0.1322, 0.9367], ["O", 0.328, 0.7418, 0.92], ["P", 0.1283, 0.2202, 0.7357], ["O", 0.1855, 0.8241, 0.9663], ["O", 0.6416, 0.8028, 0.9676], ["O", 0.6444, 0.8048, 0.6032], ["O", 0.3079, 0.9922, 0.9224], ["O", 0.3311, 0.5207, 0.6991], ["P", 0.6298, 0.4893, 0.8609], ["O", 0.1392, 0.5488, 0.6438], ["Al", 0.5048, 0.6114, 0.6755], ["O", 0.426, 0.636, 0.645], ["O", 0.8634, 0.8214, 0.6388], ["O", 0.5583, 0.2014, 0.9227], ["O", 0.6207, 0.9066, 0.6526], ["O", 0.9553, 0.6317, 0.6488], ["O", 0.8022, 0.2235, 0.9081], ["O", 0.5304, 0.4895, 0.705], ["O", 0.5073, 0.9689, 0.602], ["O", 0.6527, 0.6088, 0.6563], ["O", 0.704, 0.3577, 0.9667], ["O", 0.3405, 0.5107, 0.9272], ["P", 0.9274, 0.2375, 0.8916], ["P", 0.1707, 0.9803, 0.7515], ["Al", 0.5179, 0.1067, 0.6694], ["O", 0.9665, 0.0798, 0.6522], ["O", 0.2057, 0.9504, 0.7821], ["O", 0.5926, 0.7156, 0.9185], ["P", 0.0609, 0.3966, 0.8394], ["O", 0.6, 0.9591, 0.9206], ["Al", 0.2736, 0.5307, 0.6244], ["O", 0.3398, 0.1988, 0.967], ["O", 0.9985, 0.5359, 0.602], ["O", 0.3124, 0.5893, 0.881], ["O", 0.6783, 0.3948, 0.8483], ["O", 0.3646, 0.0289, 0.8241], ["O", 0.3441, 0.6824, 0.6013], ["O", 0.4032, 0.2114, 0.7841], ["Al", 0.9387, 0.0252, 0.6875], ["P", 0.4064, 0.1436, 0.9107], ["O", 0.1832, 0.3735, 0.6043], ["O", 0.8121, 0.5826, 0.7005], ["P", 0.674, 0.8744, 0.9122], ["O", 0.6492, 0.6182, 0.843], ["O", 0.5387, 0.9921, 0.6939], ["O", 0.4831, 0.4941, 0.9659], ["O", 0.7813, 0.0244, 0.6948], ["Al", 0.4858, 0.1791, 0.7521], ["O", 0.4751, 0.0374, 0.7759], ["P", 0.3083, 0.6715, 0.8546], ["O", 0.5064, 0.5153, 0.603], ["P", 0.7138, 0.9903, 0.8568], ["O", 0.6187, 0.3263, 0.7373], ["O", 0.999, 0.3681, 0.8719], ["O", 0.0599, 0.296, 0.7473], ["O", 0.9979, 0.017, 0.9656], ["O", 0.9714, 0.5084, 0.9665], ["O", 0.5777, 0.7705, 0.6957], ["Al", 0.6471, 0.4066, 0.7054], ["O", 0.0859, 0.147, 0.7074], ["O", 0.4993, 0.003, 0.9645], ["O", 0.7982, 0.6405, 0.601], ["O", 0.9372, 0.3568, 0.8208], ["O", 0.6886, 0.3231, 0.6033], ["P", 0.9895, 0.9756, 0.6342], ["O", 0.3742, 0.9799, 0.6507], ["Al", 0.5994, 0.7252, 0.8236], ["P", 0.3707, 0.0619, 0.7938], ["O", 0.0285, 0.2129, 0.9103], ["O", 0.831, 0.955, 0.9204], ["O", 0.6109, 0.8565, 0.7522], ["O", 0.6553, 0.1526, 0.6432], ["O", 0.3545, 0.2535, 0.9155], ["P", 0.6267, 0.923, 0.6846], ["O", 0.4264, 0.6867, 0.835], ["O", 0.6069, 0.6853, 0.7894], ["O", 0.3261, 0.8182, 0.8616], ["O", 0.0985, 0.4971, 0.9168], ["O", 0.4095, 0.1226, 0.8789], ["P", 0.6142, 0.7246, 0.7585], ["O", 0.6102, 0.0472, 0.8552], ["O", 0.3098, 0.0532, 0.7348], ["O", 0.8191, 0.1505, 0.9618], ["O", 0.9908, 0.0144, 0.6033], ["O", 0.9079, 0.8457, 0.6923], ["O", 0.117, 0.0934, 0.7559], ["Al", 0.328, 0.334, 0.9462], ["P", 0.8346, 0.5048, 0.9527], ["Al", 0.8755, 0.7386, 0.7227], ["O", 0.1659, 0.3134, 0.9643], ["Al", 0.3298, 0.8704, 0.944], ["O", 0.1792, 0.8421, 0.6025], ["P", 0.999, 0.5357, 0.6341], ["Al", 0.6655, 0.6557, 0.62], ["O", 0.4617, 0.5772, 0.7477], ["P", 0.402, 0.4802, 0.7217], ["Al", 0.2747, 0.9912, 0.6247]]}, "definitions": "The barrier for holes is the channel's valence edge less the insulator's, and that for electrons is the insulator's conduction edge less the channel's. By our own rule, the glass's valence edge passes over one filled level for every 20 anions, which in oxides usually puts it 0.2 to 0.7 eV under the highest, and with nitrogen can put it further. Its conduction edge passes over up to as many empty levels that are spread over fewer than ten atoms.", "run_times": ["r²SCAN and HSE06 on the channel's crystal (8 atoms): 8 s on 16 vCPUs (Intel Xeon).", "melt, quench and vibrations of the glass with PET-MAD, 6 runs (114 atoms): 1,860 to 2,666 s each on 4 vCPUs (AMD EPYC, Intel Xeon).", "r²SCAN relaxation of the glass in the DFT code, 6 runs (114 atoms): 264 to 468 s each on 16 vCPUs (AMD EPYC, Intel Xeon).", "levels of the glass in the DFT code, once with HSE06 and twice with dielectric-dependent PBE0, 6 runs (114 atoms): 201 to 422 s each on 16 vCPUs (AMD EPYC).", "melt and quench of the insulator on the channel with PET-MAD, 10 runs (288 atoms): 722 to 8,036 s each on 16 vCPUs (AMD EPYC, Intel Xeon).", "r²SCAN relaxation of the stack in the DFT code, 10 runs (384 atoms): 205 to 614 s each on 16 vCPUs (AMD EPYC, Intel Xeon)."]}